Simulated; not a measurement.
{"formula": "Sr2MgAu4Al3", "space_group": "P-4m2", "property": "phonon-limited electrical resistivity", "method": {"name": "Harmonic phonons and their coupling to the electrons by linear response in r²SCAN, without spin–orbit coupling, and then the Boltzmann equation, whose result our own script scales to the converged plasma energy", "program": "dft", "known_error": "In our tests it gave 0.35 to 1.6 times the measured resistivities of 37 compounds, and typically 0.85 times."}, "notes": ["The mesh of phonons stands for a supercell 13 Å wide. The electrons' smearing of 0.4 eV, with which the phonons were calculated, can hide a weak charge-density wave. For the sums over the Fermi surface, the phonons and their coupling were interpolated onto a much denser mesh.", "The resistivity that is given without an axis is the inverse of the conductivity's mean over directions, the mean free path is a mean too, and the plasma energy a root mean square.", "Spin–orbit coupling is left out, which may matter with Au.", "In our tests on 20 superconductors, λ in r²SCAN was typically 1.5 times the value inferred from experiment."], "caution": "Some of these results are doubtful; see the notes after them.", "values": {"resistivity_300K_microohm_cm": 34, "resistivity_by_axis_300K_microohm_cm": {"a": 30, "c": 47}, "resistivity_rise_300K_percent_per_K": 0.35, "resistivity_77K_microohm_cm": 6.9, "resistivity_of_8nm_wire_along_best_of_three_axes_300K_microohm_cm": 43, "current_weighted_mean_free_path_300K_nm": 4.6, "drude_lifetime_300K_fs": 6.4, "electronic_thermal_conductivity_by_wiedemann_franz_300K_W_per_m_K": 22, "plasma_energy_eV": 4.7, "plasma_energy_by_axis_eV": {"a": 5.1, "c": 3.9}, "root_mean_square_fermi_speed_1e6_m_per_s": 0.6, "states_of_both_spins_at_fermi_level_per_eV_per_atom": 0.52, "electron_phonon_coupling_lambda": 0.61, "transport_electron_phonon_coupling": 0.65, "phonon_energy_below_which_half_of_the_transport_coupling_lies_meV": 7.3, "phonon_energy_below_which_half_of_the_resistivity_at_77K_lies_meV": 5.7}, "structure": {"cell": {"a": 4.567, "c": 10.482}, "sites": [["Sr", "2g", 0, 0.5, 0.2577], ["Mg", "1a", 0, 0, 0], ["Au", "1c", 0.5, 0.5, 0.5], ["Au", "1d", 0, 0, 0.5], ["Au", "2g", 0, 0.5, 0.8645], ["Al", "1b", 0.5, 0.5, 0], ["Al", "2g", 0, 0.5, 0.6205]], "relaxed_in": "r²SCAN", "starting_structure": "a calculated one from the Alexandria database"}, "ground_state": {"method": "r²SCAN", "program": "dft", "energy_above_hull_meV_per_atom": 12, "magnetic_order": "none"}, "notes_on_the_results": {"notes": ["In μΩ cm, the resistivity is 1207 times the transport coupling, λ_tr, over the square of the plasma energy in eV, times 0.97 for how fully 300 K excites the phonons, and times 1.00 for the rest: the current favours the states that scatter least, and the bands change within kT of the Fermi level. The rise with temperature and the value at 77 K are by Ziman's formula, which at 77 K lay 10 to 80% above the full Boltzmann equation in our tests.", "The wire is a square one along a, the best of three directions at right angles, whose walls scatter every electron diffusely. Wires in other directions may differ: in our two tests on cubic metals, they gave up to 7% more in NiAl, and about twice as much in ReO₃.", "The mean free path isn't scaled to the converged plasma energy, and its convergence with the mesh for the Fermi surface wasn't checked. With an eighth of the points on the mesh for the Fermi surface, the resistivity comes out within 1%, and the wire's differs by under 1%. The full mesh's density of states is within 3% of the converged one. The phonons' own mesh wasn't refined. At q = (0, 0, 0.5), q = (0.5, 0, 0.5) and q = (0.5, 0.5, 0.5) in the reciprocal axes of the cell that is given, where a distortion would double the primitive cell, the phonons are merely interpolated, so an instability there could be missed."]}, "run_times": {"this_property": ["r²SCAN single point, 2 runs (10 atoms): 11 s (75 k-points) and 33 s (384 k-points) on 4 vCPUs (Intel Xeon).", "r²SCAN relaxation (10 atoms, 192 k-points, 2 steps): 5 s on 16 vCPUs (AMD EPYC).", "r²SCAN DFPT electron–phonon coupling with its ground state, Boltzmann resistivity and Eliashberg equations (10 atoms, 216 k-points, 8-point q-mesh, 4,096-point fine k- and q-mesh): 33 min on 60 vCPUs (Intel Xeon).", "Together these used 33 vCPU-hours."]}}